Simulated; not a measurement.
{"formula": "C7H7NO4", "space_group": "Pna2_1", "property": "relaxed structure and formation energy", "method": {"name": "r²SCAN+rVV10", "program": "dft", "known_error": "On molecular and organic crystals with hydrogen in our tests, none with a Hubbard U, it put 14 formation energies 0.1 eV per atom below their measured enthalpies, and made volumes 5% too small, on average. Its competing phases and elements may have used any of our builds. Put on one zero, their energies agreed within 0.13 meV per atom in nine of ten, but about one magnetic run in fifty ended in another state."}, "notes": ["The hull is built from a list of measured and predicted phases of these elements, in the same method. Most of those were relaxed by a learned potential and then loosely by DFT, which in a few left the potential's cell as it was.", "The formation energy leaves out zero-point energy, which matters with so much hydrogen.", "The cohesive energy is relative to free atoms, and not to free molecules.", "An organic compound can lie far above the hull and still keep, since its bonds change only over high barriers.", "The groups are judged by their atoms' distances, and leave out bonds to metals.", "A label such as C1 counts that element's sites, in the structure's order.", "The formation energy is relative to graphite, H₂ molecules, O₂ molecules and N₂ molecules.", "Our list of phases has no other structure of this formula, so none was compared.", "In a crystal of molecules, the gap in r²SCAN+rVV10 was typically 35 to 45% narrower than by G₀W₀ in our tests."], "structure": {"cell": {"a": 13.887, "b": 13.022, "c": 3.87}, "sites": [["C", "4a", 0.0119, 0.1326, 0], ["C", "4a", 0.0198, 0.6598, 0.378], ["C", "4a", 0.0687, 0.8194, 0.6346], ["C", "4a", 0.0648, 0.2954, 0.7507], ["C", "4a", 0.0787, 0.1905, 0.8141], ["C", "4a", 0.085, 0.7156, 0.5737], ["C", "4a", 0.1944, 0.4127, 0.7277], ["H", "4a", -0.0053, 0.5343, 0.1274], ["H", "4a", 0.0253, 0.0518, 0.0416], ["H", "4a", 0.1193, 0.8631, 0.7883], ["H", "4a", 0.1485, 0.6776, 0.6744], ["H", "4a", 0.1614, 0.4623, 0.9218], ["H", "4a", 0.2301, 0.4591, 0.532], ["H", "4a", 0.2455, 0.3605, 0.8495], ["O", "4a", 0.039, 0.5598, 0.3062], ["O", "4a", 0.1216, 0.3542, 0.5457], ["O", "4a", 0.1539, 0.0438, 0.6249], ["O", "4a", 0.2332, 0.1866, 0.5949], ["N", "4a", 0.1609, 0.1372, 0.6693]], "relaxed_in": "r²SCAN+rVV10", "before_relaxation": {"source": "a measured one from the Crystallography Open Database", "space_group": "Pna2_1", "cell": {"a": 13.958, "b": 13.134, "c": 4.011}, "sites": [["C", "4a", 0.0146, 0.1344, 0], ["C", "4a", 0.0169, 0.6602, 0.3857], ["C", "4a", 0.0642, 0.8179, 0.6356], ["C", "4a", 0.0655, 0.295, 0.7533], ["C", "4a", 0.0789, 0.1913, 0.8142], ["C", "4a", 0.0806, 0.7146, 0.5773], ["C", "4a", 0.1948, 0.4112, 0.7257], ["H", "4a", 0.003, 0.5404, 0.1582], ["H", "4a", 0.0247, 0.0636, 0.0334], ["H", "4a", 0.1076, 0.8556, 0.7698], ["H", "4a", 0.1354, 0.6821, 0.6693], ["H", "4a", 0.1643, 0.4517, 0.9013], ["H", "4a", 0.2273, 0.4566, 0.5683], ["H", "4a", 0.2417, 0.3648, 0.8258], ["O", "4a", 0.0362, 0.5599, 0.3208], ["O", "4a", 0.1225, 0.3526, 0.5508], ["O", "4a", 0.152, 0.0457, 0.6161], ["O", "4a", 0.2343, 0.1849, 0.6082], ["N", "4a", 0.1609, 0.1374, 0.6691]]}}, "values": {"formation_energy_eV_per_atom": -0.243, "energy_above_hull_meV_per_atom": 433, "cohesive_energy_eV_per_atom": 4.8, "band_gap_eV": 2.28, "gap_is_direct": true, "least_direct_gap_eV": 2.28, "density_g_per_cm3": 1.61, "volume_Å3_per_atom": 9.21, "magnetic_order": "none", "covalent_groups_of_non_metals_per_formula_unit": {"C7H7NO4": 1}, "dimensions_of_bonding": 0, "is_polar": true, "nearest_neighbours_Å": {"H–O": 0.98, "C–H": 1.08, "O–N": 1.23, "C–O": 1.36, "C–C": 1.38}, "neighbours": {"C1, C3 and C6": "1 H at 1.08 Å and 2 C at 1.38 to 1.39 Å (C–C–C 119 to 120°)", "C2 and C4": "1 O at 1.36 Å and 2 C at 1.39 to 1.40 Å", "C5": "2 C at 1.39 and 1.40 Å and 1 N at 1.45 Å", "C7": "3 H at 1.09 Å and 1 O at 1.45 Å", "H1": "1 O at 0.98 Å, facing 1 O at 1.81 Å (O–H···O 151°)", "H2, H3, H4, H5, H6 and H7": "1 C at 1.08 to 1.09 Å", "O1": "1 H at 0.98 Å and 1 C at 1.36 Å", "O2": "2 C at 1.36 and 1.45 Å (115° apart)", "O3 and O4": "1 N at 1.23 Å", "N": "2 O at 1.23 Å (123° apart) and 1 C at 1.45 Å"}, "lowest_mixture_of_other_formulas": [{"formula": "NH4HCO3", "space_group": "Pccn", "share_of_atoms": 0.526, "formation_energy_eV_per_atom": -0.965, "structure_is_from": "the Materials Project"}, {"formula": "C", "share_of_atoms": 0.316}, {"formula": "H2O", "space_group": "R-3", "share_of_atoms": 0.158, "formation_energy_eV_per_atom": -1.067, "structure_is_from": "the Materials Project"}], "energy_above_that_mixture_meV_per_atom": 433}, "measured": ["Measured at 90 K: a = 13.958 Å, b = 13.134 Å and c = 4.011 Å (Behrman et al., Acta Crystallographica E, 2006; COD 2209420). The relaxed volume is 4.8% smaller. In the measured cell, the relaxed fractional coordinates put every atom but H within 0.07 Å of its measured place, and every H within 0.21 Å. A measured place of H is often rough, above all where it was found with X-rays, which hardly see H and put it too near the atom that it is bonded to."], "notes_on_the_results": {"notes": ["DFT reaches this structure both by itself and after a learned potential has taken the relaxation's first steps. No distortion of lower symmetry was looked for, except any that an order of spins or orbitals brings, so the crystal may be unstable against one.", "The strongest bonds, judged by their lengths, form separate C₇H₇O₄N groups, and the shortest contact between those is H–O at 1.81 Å. Between atoms other than H it is O–O at 2.71 Å.", "No moments survive from a start with parallel spins.", "The band gap is direct, at Γ."]}, "run_times": {"relaxation_and_ground_state": ["The learned potential PET-MAD, first guess at the structure, which DFT may not use (76 atoms): 42 s on 4 vCPUs (Intel Xeon).", "r²SCAN+rVV10 single point, 2 runs (76 atoms, 12 k-points, spin-polarised): 24 to 25 s each on 16 vCPUs (Intel Xeon).", "r²SCAN+rVV10 relaxation, 5 runs (76 atoms): from 15 s (12 k-points, 2 steps) to 59 s (12 k-points, 14 steps) on 16 vCPUs (Intel Xeon), summing to 3.1 min.", "r²SCAN+rVV10 single point with band energies, 2 runs (76 atoms, 12 k-points): 24 s (bands at 5 k-points) and 54 s (bands at 64 k-points) on 16 vCPUs (Intel Xeon).", "Together these used 86 vCPU-minutes."]}}